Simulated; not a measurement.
{"formula": "K4OsO6", "space_group": "R-3c", "property": "core-level binding energy in X-ray photoemission", "of": {"line": "K 2p3/2"}, "method": {"name": "HSE06 without the valence electrons' spin–orbit coupling, with a core electron taken out of one atom in a supercell of 44 atoms, and the valence electrons relaxed (ΔSCF)", "program": "dft", "known_error": "In our tests without moments, this calculation in HSE06 missed 25 measured lines of B to Ti by 0.45 eV on average, mostly on the low side."}, "notes": ["The hole leaves the supercell charged. The DFT code adds 0.71 eV for its periodic images, with the electrons' permittivity of 3.2 to 3.3 that it gives in r²SCAN.", "Counted from the valence band's top, an energy tells as much of that top as of the atom's charge, and a spectrum that is counted from the Fermi level would lie higher.", "The sites of K are numbered as the structure lists them, and a value without a site is the mean over its atoms.", "The energies are the calculation's own, with no measured line to set their scale. In the supercell, the DFT code's search for a lower state of the electrons was off. Satellites, vibrations and surfaces are left out.", "The remaining notes are on the crystal's structure and ground state.", "The gap in r²SCAN is typically 20 to 30% too narrow, by our tests.", "With spin–orbit coupling a gap in r²SCAN is usually too narrow, so it needn't be nearer the real one than the gap without."], "structure": {"cell": {"a": 10.046, "c": 12.797}, "sites": [["K", "6a", 0, 0, 0.25], ["K", "18e", 0.3563, 0, 0.25], ["Os", "6b", 0, 0, 0], ["O", "36f", 0.0178, 0.1589, 0.4159]], "relaxed_in": "r²SCAN", "starting_structure": "a calculated one from the Alexandria database"}, "values": {"binding_energy_from_the_valence_band_top_eV": 289.65, "binding_energy_from_the_valence_band_top_by_site_eV": {"K1": 289.54, "K2": 289.68}, "counted_from": "the valence band's top"}, "ground_state": {"method": "r²SCAN", "program": "dft", "energy_above_hull_meV_per_atom": 0, "magnetic_order": "none"}, "notes_on_the_results": {"notes": ["The same calculation in plain r²SCAN gives a mean of 292.99 eV. Part of that difference is the core's own, and alike in all of the element's crystals."]}, "run_times": {"this_property": ["HSE06 single point (22 atoms, 16 k-points): 61 s on 16 vCPUs (Intel Xeon).", "r²SCAN DFPT permittivity and Born charges with their ground state (22 atoms, 54 k-points, further k-points of its own for the field's response): 48 s on 4 vCPUs (Intel Xeon 6975P-C).", "pydefect, image-charge correction: 2 s on 4 vCPUs (AMD EPYC).", "HSE06 ΔSCF core-level binding energy from a ground state and a spin-polarised core-hole run (44 atoms, 2×2×2 k-mesh): 7.5 min on 16 vCPUs (Intel Xeon).", "HSE06 ΔSCF core-level binding energy from a ground state and a spin-polarised core-hole run (44 atoms, 2×2×2 k-mesh): 6.9 min on 32 vCPUs (Intel Xeon).", "r²SCAN single point (22 atoms, 16 k-points): 11 s on 4 vCPUs (Intel Xeon).", "r²SCAN ΔSCF core-level binding energy from a ground state and a spin-polarised core-hole run, 2 runs (44 atoms, 2×2×2 k-mesh): 49 to 53 s each on 16 vCPUs (Intel Xeon).", "Together these used 6.5 vCPU-hours."]}}